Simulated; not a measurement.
{"formula": "Ca3Fe2O5Cl2", "space_group": "I4/mmm", "property": "surface energy and band edges", "of": {"face": "(1 0 5)", "termination": "half a plane of Ca, with O at 0.10 Å beneath it as cut"}, "method": {"name": "r²SCAN+U+rVV10 (U = 2.5 eV on Fe) on a slab, with HSE06 for the band edges that are marked so", "program": "dft", "known_error": "Magnets with a gap are untested, and on ten faces of other crystals ionisation energies were on average 0.8 eV too low in r²SCAN and 0.4 eV off in HSE06, and up to 1.7 and 1.1 too low. No slab in those tests had a U."}, "notes": ["The slab was started in the crystal's magnetic order, and no other was tried at the face.", "The band edges are the crystal's own, and leave out the face's states in the gap.", "The moments are sizes, for each element's outermost atoms, however deep those lie. Each is within a sphere whose radius is about 0.4 of its atom's shortest bond, so a change in that bond at the face changes the value by that alone.", "The cut leaves half of one plane on each side, and a face that ends in a whole plane can have very different values.", "The cut breaks 13.9 Ca–O (2.40 to 2.88 Å), 10.4 Ca–Cl (2.96 to 3.19 Å), 3.5 Fe–Cl (2.82 Å) and 3.5 Fe–O (1.95 Å) bonds per nm², for the two new faces together.", "With a U, the d or f electrons at a face may have several states, and no other was sought.", "The slab is bare and stoichiometric. A learned potential (PET-OMat) chose its cut and starting positions, from which r²SCAN+U+rVV10 relaxed it, with its middle held. A reconstruction may have been missed.", "The remaining notes are on the crystal's structure and ground state.", "In our tests on oxides, the gap in r²SCAN with a U missed measured ones by 0.5 eV on average, and was about as often too wide as too narrow.", "r²SCAN+U+rVV10 can choose the wrong magnetic order, or give one to a crystal that really has none."], "caution": "Some of these results are doubtful; see the notes after them.", "structure": {"cell": {"a": 3.859, "c": 22.872}, "sites": [["Ca", "2a", 0, 0, 0], ["Ca", "4e", 0, 0, 0.1554], ["Fe", "4e", 0, 0, 0.4179], ["O", "2b", 0, 0, 0.5], ["O", "8g", 0, 0.5, 0.0932], ["Cl", "4e", 0, 0, 0.2948]], "relaxed_in": "r²SCAN+U+rVV10 (U = 2.5 eV on Fe)", "starting_structure": "a calculated one from the Materials Project", "slab": {"atoms": 144, "thickness_A": 17.7, "surface_cell": {"a": 7.72, "b": 15.09, "gamma": 97.3}}}, "values": {"surface_energy_J_per_m2": null, "ionisation_energy_eV": 4.78, "electron_affinity_eV": 2.14, "ionisation_energy_hse06_eV": 5.34, "electron_affinity_hse06_eV": 1.66, "gap_at_face_eV": 1.82, "filled_surface_states_above_valence_top_eV": 0.39, "empty_surface_states_below_conduction_bottom_eV": 0.43, "tensile_surface_stress_averaged_over_directions_N_per_m": 1.5, "outer_atoms_move_out_from_slab_middle_A": {"Ca": -0.61}, "moment_within_spheres_of_topmost_atoms_μB": {"Fe": 3.65}, "their_moment_within_spheres_in_the_crystal_μB": {"Fe": 3.76}}, "ground_state": {"method": "r²SCAN+U+rVV10", "program": "dft", "energy_above_hull_meV_per_atom": 16, "magnetic_order": "antiferromagnetic"}, "notes_on_the_results": {"notes": ["Relaxed in a learned potential, the crystal would itself distort in this face's cell. That may have lowered the surface energy by up to 0.12 J/m², so it isn't given as a value. The slab's free planes may have distorted too, so its other values are less sure."]}, "run_times": {"this_property": ["The learned potential PET-OMat, first guess at the structure, which DFT may not use (24 atoms): 9 s on 4 vCPUs (Intel Xeon).", "The learned potential PET-OMat, screening and relaxations of candidate slabs, 5 runs: from 3.5 min (at most 96 atoms, 1 face) to 12 min (at most 96 atoms, 10 faces) on 16 vCPUs (AMD EPYC), summing to 30 min.", "r²SCAN+U+rVV10 single point, 14 runs (spin-polarised): from 20 s (24 atoms, 42 k-points) to 3.8 min (144 atoms, 6 k-points, cell with vacuum) on 16 vCPUs (AMD EPYC), summing to 23 min.", "r²SCAN+U+rVV10 relaxation in a fixed cell, 8 runs (6 k-points, spin-polarised, cell with vacuum): from 91 s (72 atoms, 6 steps) to 11 min (120 atoms, 15 steps) on 16 vCPUs (AMD EPYC), summing to 37 min.", "r²SCAN+U+rVV10 single point with band energies, 4 runs (6 k-points, bands at 17 k-points, spin-polarised, cell with vacuum): from 5.6 min (120 atoms) to 9.5 min (144 atoms) on 16 vCPUs (AMD EPYC), summing to 29 min.", "r²SCAN+U+rVV10 single point with band energies (24 atoms, 20 k-points, bands at 1 k-point, spin-polarised): 32 s on 4 vCPUs (AMD EPYC).", "HSE06 single point with band energies (24 atoms, 20 k-points, bands at 9 k-points, spin-polarised): 75 s on 16 vCPUs (AMD EPYC).", "HSE06 single point, 2 runs (2 k-points, spin-polarised, cell with vacuum): 2.9 min (72 atoms) and 5.3 min (96 atoms) on 16 vCPUs (AMD EPYC).", "Together these used 34 vCPU-hours.", "These runs were for 4 cuts of its faces together."]}}